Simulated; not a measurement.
{"formula": "Sn7GeO16", "space_group": "Immm", "property": "Raman spectrum", "method": {"name": "harmonic modes at Γ, from force constants, Born charges and Raman tensors by perturbation theory in r²SCAN, with Placzek's formula for a powder's areas at 532 nm and 300 K, off resonance", "program": "The DFT code, with our own scripts for the modes, their symmetries and their areas", "known_error": "In our tests on 40 insulators, half of 110 measured Raman lines were met within 1.4%, and nine in ten within 7%; the line of largest area was the one that is measured strongest in 8 of 10 crystals (whose spectra we took from memory), and no efficiency was set against a measured one."}, "notes": ["Strongest means of largest area. Widths aren't calculated, and a narrow line may stand taller.", "Only a few kinds of bond are examined in naming a mode's motion, so it may also stretch others.", "The values leave out spin–orbit coupling.", "The remaining notes are on the crystal's structure and ground state.", "The gap of an oxide of Zn, Cd, In or tetravalent Sn in r²SCAN is often half the real one."], "caution": "Some of these results are doubtful; see the notes after them.", "values": {"lines_allowed_by_symmetry": 33, "strongest_line_cm-1": 631, "strongest_line_percent_of_area": 58, "strongest_line_efficiency_1e-9_per_cm_per_sr": 48, "total_efficiency_1e-9_per_cm_per_sr": 84, "lines": [{"frequency_cm-1": 98, "symmetry": "B3g", "area_percent_of_strongest": "<1", "kinetic_energy_and_motion": "Sn 94%"}, {"frequency_cm-1": 100, "symmetry": "B2g", "area_percent_of_strongest": "<1", "kinetic_energy_and_motion": "Sn 93%"}, {"frequency_cm-1": 121, "symmetry": "B1g", "area_percent_of_strongest": "<1", "kinetic_energy_and_motion": "O 100%"}, {"frequency_cm-1": 134, "symmetry": "B2g", "area_percent_of_strongest": "<1", "kinetic_energy_and_motion": "Sn 94%"}, {"frequency_cm-1": 179, "symmetry": "B3g", "area_percent_of_strongest": "<1", "kinetic_energy_and_motion": "Sn 92%"}, {"frequency_cm-1": 191, "symmetry": "B3g", "area_percent_of_strongest": "<1", "kinetic_energy_and_motion": "Sn 53%, O 47%"}, {"frequency_cm-1": 206, "symmetry": "B2g", "area_percent_of_strongest": "<1", "kinetic_energy_and_motion": "Sn 51%, O 49%"}, {"frequency_cm-1": 227, "symmetry": "Ag", "area_percent_of_strongest": "<1", "kinetic_energy_and_motion": "Sn 92%"}, {"frequency_cm-1": 236, "symmetry": "Ag", "area_percent_of_strongest": 2, "kinetic_energy_and_motion": "Sn 91%"}, {"frequency_cm-1": 250, "symmetry": "B1g", "area_percent_of_strongest": "<1", "kinetic_energy_and_motion": "O 100%"}, {"frequency_cm-1": 261, "symmetry": "B1g", "area_percent_of_strongest": "<1", "kinetic_energy_and_motion": "O 100%"}, {"frequency_cm-1": 283, "symmetry": "B2g", "area_percent_of_strongest": "<1", "kinetic_energy_and_motion": "O 97%"}, {"frequency_cm-1": 293, "symmetry": "B1g", "area_percent_of_strongest": "<1", "kinetic_energy_and_motion": "O 100%"}, {"frequency_cm-1": 303, "symmetry": "B3g", "area_percent_of_strongest": "<1", "kinetic_energy_and_motion": "Sn 52%, O 48%"}, {"frequency_cm-1": 307, "symmetry": "Ag", "area_percent_of_strongest": "<1", "kinetic_energy_and_motion": "Sn 96%"}, {"frequency_cm-1": 322, "symmetry": "B2g", "area_percent_of_strongest": "<1", "kinetic_energy_and_motion": "O 52%, Sn 48%"}, {"frequency_cm-1": 386, "symmetry": "B1g", "area_percent_of_strongest": "<1", "kinetic_energy_and_motion": "O 100%"}, {"frequency_cm-1": 447, "symmetry": "B3g", "area_percent_of_strongest": 5, "kinetic_energy_and_motion": "O 100%"}, {"frequency_cm-1": 483, "symmetry": "B2g", "area_percent_of_strongest": 6, "kinetic_energy_and_motion": "O 100%; stretches Sn–O"}, {"frequency_cm-1": 506, "symmetry": "Ag", "area_percent_of_strongest": 11, "kinetic_energy_and_motion": "O 94%; stretches Sn–O"}, {"frequency_cm-1": 519, "symmetry": "B3g", "area_percent_of_strongest": "<1", "kinetic_energy_and_motion": "O 99%; stretches Sn–O"}, {"frequency_cm-1": 542, "symmetry": "B3g", "area_percent_of_strongest": "<1", "kinetic_energy_and_motion": "O 96%; stretches Sn–O"}, {"frequency_cm-1": 544, "symmetry": "Ag", "area_percent_of_strongest": "<1", "kinetic_energy_and_motion": "O 93%; stretches Sn–O"}, {"frequency_cm-1": 551, "symmetry": "B2g", "area_percent_of_strongest": 3, "kinetic_energy_and_motion": "O 98%; stretches Sn–O"}, {"frequency_cm-1": 577, "symmetry": "B2g", "area_percent_of_strongest": "<1", "kinetic_energy_and_motion": "O 96%; stretches Sn–O"}, {"frequency_cm-1": 595, "symmetry": "Ag", "area_percent_of_strongest": 17, "kinetic_energy_and_motion": "O 98%; stretches Sn–O"}, {"frequency_cm-1": 598, "symmetry": "B3g", "area_percent_of_strongest": "<1", "kinetic_energy_and_motion": "O 95%; stretches Sn–O"}, {"frequency_cm-1": 605, "symmetry": "B2g", "area_percent_of_strongest": "<1", "kinetic_energy_and_motion": "O 95%; stretches Sn–O"}, {"frequency_cm-1": 631, "symmetry": "Ag", "area_percent_of_strongest": 100, "kinetic_energy_and_motion": "O 98%; stretches Sn–O"}, {"frequency_cm-1": 692, "symmetry": "Ag", "area_percent_of_strongest": 3, "kinetic_energy_and_motion": "O 98%; stretches Sn–O"}, {"frequency_cm-1": 742, "symmetry": "Ag", "area_percent_of_strongest": 3, "kinetic_energy_and_motion": "O 99%; stretches Sn–O"}, {"frequency_cm-1": 751, "symmetry": "Ag", "area_percent_of_strongest": 3, "kinetic_energy_and_motion": "O 99%; stretches Sn–O"}, {"frequency_cm-1": 785, "symmetry": "Ag", "area_percent_of_strongest": 16, "kinetic_energy_and_motion": "O 100%; stretches Sn–O"}], "optical_modes_by_where_symmetry_allows_them": {"Raman": "11Ag + 5B1g + 9B2g + 8B3g", "infrared": "12B1u + 11B2u + 10B3u", "neither Raman nor infrared": "3Au"}, "mean_electronic_permittivity": 4.13}, "structure": {"cell": {"a": 6.671, "b": 6.682, "c": 12.634}, "sites": [["Sn", "2a", 0, 0, 0], ["Sn", "4i", 0, 0, 0.2544], ["Sn", "4j", 0.5, 0, 0.1233], ["Sn", "4j", 0.5, 0, 0.3765], ["Ge", "2c", 0.5, 0.5, 0], ["O", "4e", 0.3035, 0, 0], ["O", "4f", 0.2051, 0.5, 0], ["O", "8l", 0, 0.1872, 0.3849], ["O", "8l", 0, 0.1944, 0.1268], ["O", "8m", 0.3064, 0, 0.2491]], "relaxed_in": "r²SCAN", "starting_structure": "an ordered model of a disordered alloy, made by putting other elements into a structure from the Materials Project or the Crystallography Open Database and relaxing it with the learned potential PET-OMat"}, "ground_state": {"method": "r²SCAN", "program": "dft", "energy_above_hull_meV_per_atom": 20, "magnetic_order": "none"}, "notes_on_the_results": {"notes": ["In the vibration at 631 cm⁻¹, with the largest move of an atom taken as 0.1 Å, the first-order changes of length include +0.03 to +0.10 Å for Ge–O (1.92 to 1.97 Å long, and changing most at 1.97) and −0.11 to +0.05 Å for Sn–O (2.02 to 2.09 Å long, and changing most at 2.07).", "With a least direct gap of only 1.75 eV in r²SCAN, the Raman strengths are rough, and in our test a gap of 1.2 eV gave ZnO the wrong strongest line. They grow fast as a gap narrows, so any error in the gap shows in them, and a laser of 2.33 eV that is near the real gap, or above it, gives other strengths, by resonance.", "A separate calculation of its harmonic spectrum, by frozen waves, found no imaginary mode at its own wavevectors."]}, "run_times": {"this_property": ["r²SCAN DFPT Γ-point phonons, permittivity and Born charges with their ground state (24 atoms, 72 k-points, further k-points of its own for the field's response): 2.2 min on 16 vCPUs (AMD EPYC).", "r²SCAN DFPT Raman tensors and χ⁽²⁾ with their ground state (24 atoms, 4×4×4 k-mesh, 6×6×6 k-mesh for the density and further k-points of its own for the field's response): 4.5 min on 16 vCPUs (AMD EPYC).", "Together these used 1.8 vCPU-hours."]}}